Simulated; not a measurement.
{"molecule": "MnOCl", "what": "The cross section and rate for the ionisation of chlorooxomanganese by electrons, with its polarisability, in the gas", "formula": "ClMnO", "about": "Each species is calculated as one molecule in vacuum, in its lowest form found. Molecules are chosen to fill series, and some have never been made.", "series": ["The ions of MOCl, in the gas", "The ions of Mn(O)X, in the gas", "The ions of MnOₙCl, in the gas", "The ions of MnOClₙ, in the gas"], "method": {"structure": "The lowest form found of the neutral, a quintet, from starts that the learned potential OrbMol-v2 proposed. It was relaxed in ωB97X-D3(BJ), in PySCF.", "cross_section": "The binary-encounter-Bethe (BEB) model of Kim and Rudd (Phys. Rev. A 50, 3954), a formula with no fitted constant, on the binding and kinetic energies of Hartree–Fock orbitals from PySCF 2.15.1. Those are in def2-TZVP. The level with the largest share (51%) of the orbital that ωB97X-D3(BJ)'s ion lacks is moved to ωB97M-V's vertical ionisation energy, as is any that lies above that, and the others keep Hartree–Fock's energies, which are often too deep. The rates depend strongly on those levels, so they're rougher than the peak. It's the total over all the ions that a collision gives, but leaves out excitation followed by autoionisation. Orbitals of like energies are listed together. Atoms beyond Ne have that basis uncontracted, and SBKJC core potentials, after Huo and Kim (Chem. Phys. Lett. 319, 576). Ionisation from those cores is left out.", "on_G₀W₀'s_levels": "The same sum, on ωB97X-D3(BJ)'s orbitals in that basis, with their binding energies from PySCF's G₀W₀ (density-fitted, by analytic continuation), and with no level moved. Each estimates a band of the photoelectron spectrum, without spin–orbit coupling, though beyond about 20 eV a real band often breaks up into satellites. Levels that DFT puts deeper than 40 eV only keep DFT's energies, and are marked so. A level's make-up is Löwdin's, in the free atoms' orbitals. Each spin has levels of its own, which only roughly stand for the ion's multiplets.", "dipole_and_polarisability": "ωB97M-V without its VV10 term, in PySCF, with all electrons in x2c-TZVPPall and diffuse functions. The polarisability is the electronic part alone, from the dipole in small static fields."}, "checks_against_measurements": ["On 1 measured peak cross section of a transition metal's compound, BEB on Hartree–Fock's levels is off by 0.30 Å² (2.0%), but that is too few to judge. BEB on G₀W₀'s levels is off by 9.7%.", "The rates, and the cross sections away from the peak, aren't checked.", "On 23 measured first photoelectron bands of transition metals' compounds (mostly closed shells), G₀W₀ is off by a mean of 0.25 eV (2.6%) and at most 0.7 eV, which passes the limit of 5% that was set beforehand. Their deeper levels aren't checked.", "On 16 measured polarisabilities (of hydrides, halides, three metallocenes and OsO4), ωB97M-V is off by a mean of 0.31 Å³ (3.6%), which passes the limit of 6% that was set beforehand, as do its trends. It had no case like this one, so this counts as unchecked."], "doubts": ["Some of these results are doubtful; see the notes after them."], "vertical_ionisation_energy_eV": {"ωB97M-V": 10.58, "PBE0-D3(BJ)": 10.33, "r²SCAN-D4": 10.01, "B2GP-PLYP-D3(BJ)": 10.72, "CCSD(T)": 10.57}, "Hartree–Fock_orbitals_[binding_eV,kinetic_eV,electrons]": [[11.8, 47.8, 1, "moved to the ionisation energy"], [12.0, 28.2, 1], [12.2, 22.3, 2], [12.4, 69.8, 1], [12.7, 50.8, 1], [12.8, 33.5, 1], [13.2, 29.6, 1], [14.1, 60.3, 1], [15.4, 62.9, 1], [16.7, 64.1, 1], [17.9, 134.2, 1], [18.3, 171.2, 3], [18.9, 161.9, 1], [28.5, 16.0, 2], [31.1, 77.7, 1], [35.4, 83.2, 1], [61.9, 91.9, 3], [76.1, 94.6, 3], [100.8, 50.3, 1], [112.7, 51.2, 1], [559.5, 794.6, 2]], "BEB_cross_section_Å²": {"12 eV": 0.0642, "15 eV": 0.901, "20 eV": 2.53, "30 eV": 4.81, "50 eV": 6.8, "70 eV": 7.33, "100 eV": 7.33, "200 eV": 6.15, "500 eV": 3.84, "1000 eV": 2.4}, "its_peak": {"eV": 84, "Å²": 7.4}, "BEB_rate_coefficient_for_Maxwellian_electrons_m³_per_s": {"kT = 2 eV": {"value": 1.2e-16, "with_the_methods'_highest_and_lowest_ionisation_energies": [1.1e-16, 1.3e-16]}, "kT = 3 eV": {"value": 1.2e-15, "with_the_methods'_highest_and_lowest_ionisation_energies": [1.2e-15, 1.2e-15]}, "kT = 5 eV": {"value": 8.6e-15, "with_the_methods'_highest_and_lowest_ionisation_energies": [8.6e-15, 8.9e-15]}, "kT = 10 eV": {"value": 4.8e-14, "with_the_methods'_highest_and_lowest_ionisation_energies": [4.8e-14, 4.9e-14]}}, "on_G₀W₀'s_levels": {"G₀W₀_levels_[binding_eV,kinetic_eV,electrons,make-up]": [[10.7, 87.1, 1, "51% O 2p, 30% Cl 3p"], [11.2, 83.5, 1, "51% O 2p, 26% Mn 3d"], [11.5, 39.2, 1, "89% Cl 3p"], [11.8, 25.1, 2, "92% Cl 3p"], [12.0, 35.1, 1, "64% Cl 3p, 34% O 2p"], [12.4, 43.0, 2, "64% Cl 3p, 26% O 2p"], [12.4, 60.1, 1, "81% O 2p"], [13.8, 55.1, 1, "50% O 2p, 31% Cl 3p"], [14.1, 64.8, 1, "93% O 2p"], [14.1, 144.0, 1, "86% Mn 3d"], [14.2, 174.1, 2, "99% Mn 3d"], [14.7, 140.7, 1, "82% Mn 3d"], [14.9, 109.2, 1, "52% Mn 3d, 22% O 2p"], [24.3, 16.2, 2, "94% Cl 3s"], [27.9, 80.5, 1, "89% O 2s"], [29.7, 83.5, 1, "92% O 2s"], [57.2, 92.1, 3, "99% Mn 3p", "DFT's"], [63.4, 94.2, 3, "100% Mn 3p", "DFT's"], [90.1, 50.2, 1, "99% Mn 3s", "DFT's"], [95.9, 51.0, 1, "99% Mn 3s", "DFT's"], [523.7, 794.0, 2, "100% O 1s", "DFT's"]], "BEB_cross_section_Å²": {"12 eV": 0.105, "15 eV": 1.16, "20 eV": 3.06, "30 eV": 5.56, "50 eV": 7.74, "70 eV": 8.33, "100 eV": 8.34, "200 eV": 7.03, "500 eV": 4.39, "1000 eV": 2.74}, "its_peak": {"eV": 84, "Å²": 8.41}, "BEB_rate_coefficient_for_Maxwellian_electrons_m³_per_s": {"kT = 2 eV": 1.5e-16, "kT = 3 eV": 1.5e-15, "kT = 5 eV": 1e-14, "kT = 10 eV": 5.6e-14}, "agreement": "Its first level, at 10.66 eV, is 1% above ωB97M-V's vertical ionisation energy. Its peak is 14% above that on Hartree–Fock's levels, and its rate at kT = 3 eV is 25% above theirs."}, "in_ωB97M-V": {"dipole_moment_D": 0.22, "mean_polarisability_Å³": 6.79}, "atoms_in_ωB97X-D3(BJ)_Å": "Mn 0.000 0.000 0.000; O 1.663 -0.152 0.610; Cl -2.045 0.187 -0.750", "notes_on_the_results": {"doubts": ["In ωB97M-V, MnOCl is a mixture of spins (⟨S²⟩ is 6.78, against 6.00 for a pure quintet), and no energy is corrected for that.", "In ωB97M-V, MnOCl⁺ at the neutral's structure is a mixture of spins (⟨S²⟩ is 5.12, against 3.75 for a pure quartet), and no energy is corrected for that."]}, "run_times": ["ωB97X-D3(BJ) relaxations of a neutral species, with its vibrations, and its single points in four functionals and with spin–orbit coupling, and its ions at that structure, its Hartree–Fock orbitals and its dipole in small fields, in PySCF (3 atoms): 375 s on 4 vCPUs (Intel Xeon).", "ωB97X-D3(BJ) single points of a neutral and its cation, with the neutral's Hartree–Fock orbitals and G0W0 levels, in PySCF (3 atoms): 55 s on 4 vCPUs (AMD EPYC)."]}